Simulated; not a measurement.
{"series": "A film of wurtzite Al₀.₆₇Sc₀.₃₃N (0001), 8 cation planes thick, at the polar bulk's lattice, between two like electrodes, with Hf in place of all the outermost cations at the top face", "what_changes": "both electrodes", "about": "These values are gathered from the members' own records, and the series may have further members that aren't given here. A pair of members is compared in the methods that have both. The methods disagree on it if two put it in opposite orders, each by more than any stated margin, and it's otherwise too close to tell if one is within that margin. Signs are counted likewise. A percentage is null where the mean size is within the margin. Agreement between methods doesn't show that they're right.", "quantities": [{"quantity": "the electron barrier at the top electrode, with the polarisation pointing towards it, with HSE06's band edges, in eV", "methods_and_checks": ["Each is a shorted, periodic stack at 0 K, relaxed in r²SCAN+rVV10 in VASP from one domain, with interfaces that the learned potential PET-MAD proposed. The other methods are single points on that structure. The electrodes are strained onto the film, by amounts and in cells that can differ between members. An alloy is one ordered arrangement. A stack with an electrode of pure Fe, Co or Ni has collinear spin, and any other has no spin, even if it's magnetic. A barrier is the distance from the Fermi level to the film's band edge, extrapolated to its outermost cations along the straight line of the electrostatic potential at its middle's atoms, whose slope is the field. In a polar (001) fluorite that line is fitted with a tail from each face, which falls to 31% a plane, so its field is the one that the middle would have without the faces' distortions. The values with HSE06's edges are r²SCAN+rVV10's, moved by HSE06's shift of the edge in the film's bulk, so for one bulk their changes are r²SCAN+rVV10's own. These ideal interfaces miss our marks against measured ones, which are rough, oxidised and full of defects. Our 52 barriers with HSE06's edges are a mean of 0.6 eV (28%) off, counting three that we couldn't calculate as wholly wrong, and their changes between electrodes 0.47 eV (94%), with 71% of signs right. In GaN the Fermi level always came out too near the valence band, by up to 1.2 eV. In our own tests, HSE06 in the whole stack differed from its edges alone by a mean of 0.15 eV, and by up to 0.7 (25%). An electrode twice as thick moved two stacks' barriers by up to 0.07 eV (3%), and Quantum ESPRESSO matched VASP's PBEsol barriers to a mean of 0.01 eV (under 1%). Faces of nearly the same energy can have very different barriers, and the search can miss a lower one. Between HfO₂, Hf₀.₅Zr₀.₅O₂ and ZrO₂ on one electrode, beyond the usual shift between those films, 30% of the barriers differed by over 0.25 eV (14% of their mean), and the worst by 2.5 eV, which can reverse the change on switching. So such a difference may come from the face that was found, and not from the film or electrode."], "members": [{"member": "Mo(110)", "note": "Its cell has 83 Å², with an electrode strained by up to 4%.", "HSE06's edges on r²SCAN+rVV10's line-up": 1.37}, {"member": "Pt(111)", "note": "Its cell has 28 Å², with an electrode strained by up to 2%. The film is reconstructed at the face that the polarisation points away from, which can move a barrier by several tenths of an eV.", "HSE06's edges on r²SCAN+rVV10's line-up": 1.34}, {"member": "Ti-ended TiN(111)", "note": "Its cell has 28 Å², with an electrode strained by up to 6%. The film is reconstructed at the face that the polarisation points towards, which can move a barrier by several tenths of an eV.", "HSE06's edges on r²SCAN+rVV10's line-up": 1.24}]}, {"quantity": "the electron barrier at the top electrode, with the polarisation pointing towards it, in eV", "methods_and_checks": ["Each is a shorted, periodic stack at 0 K, relaxed in r²SCAN+rVV10 in VASP from one domain, with interfaces that the learned potential PET-MAD proposed. The other methods are single points on that structure. The electrodes are strained onto the film, by amounts and in cells that can differ between members. An alloy is one ordered arrangement. A stack with an electrode of pure Fe, Co or Ni has collinear spin, and any other has no spin, even if it's magnetic. A barrier is the distance from the Fermi level to the film's band edge, extrapolated to its outermost cations along the straight line of the electrostatic potential at its middle's atoms, whose slope is the field. In a polar (001) fluorite that line is fitted with a tail from each face, which falls to 31% a plane, so its field is the one that the middle would have without the faces' distortions. These ideal interfaces miss our marks against measured ones, which are rough, oxidised and full of defects. Our 52 barriers with HSE06's edges are a mean of 0.6 eV (28%) off, counting three that we couldn't calculate as wholly wrong, and their changes between electrodes 0.47 eV (94%), with 71% of signs right. In GaN the Fermi level always came out too near the valence band, by up to 1.2 eV. In our own tests, HSE06 in the whole stack differed from its edges alone by a mean of 0.15 eV, and by up to 0.7 (25%). An electrode twice as thick moved two stacks' barriers by up to 0.07 eV (3%), and Quantum ESPRESSO matched VASP's PBEsol barriers to a mean of 0.01 eV (under 1%). Faces of nearly the same energy can have very different barriers, and the search can miss a lower one. Between HfO₂, Hf₀.₅Zr₀.₅O₂ and ZrO₂ on one electrode, beyond the usual shift between those films, 30% of the barriers differed by over 0.25 eV (14% of their mean), and the worst by 2.5 eV, which can reverse the change on switching. So such a difference may come from the face that was found, and not from the film or electrode."], "members": [{"member": "Mo(110)", "note": "Its cell has 83 Å², with an electrode strained by up to 4%.", "r²SCAN+rVV10": 1.04, "PBEsol": 0.76, "LDA": 0.72, "RPBE": 0.85, "TASK": 1.4}, {"member": "Pt(111)", "note": "Its cell has 28 Å², with an electrode strained by up to 2%. The film is reconstructed at the face that the polarisation points away from, which can move a barrier by several tenths of an eV.", "r²SCAN+rVV10": 1.0, "PBEsol": 0.75, "LDA": 0.7, "RPBE": 0.83, "TASK": 1.38}, {"member": "Ti-ended TiN(111)", "note": "Its cell has 28 Å², with an electrode strained by up to 6%. The film is reconstructed at the face that the polarisation points towards, which can move a barrier by several tenths of an eV.", "r²SCAN+rVV10": 0.91, "PBEsol": 0.69, "LDA": 0.65, "RPBE": 0.79, "TASK": 1.2}], "agreement": {"margin": 0.05, "all methods": {"on_each_member's_sign": {"agree": 3, "disagree": 0}, "on_each_pair's_order": {"agree": 1, "disagree": 0, "too_close_to_tell": 2}}, "PBEsol against r²SCAN+rVV10": {"on_each_member's_sign": {"agree": 3, "disagree": 0}, "on_each_pair's_order": {"agree": 2, "disagree": 0, "too_close_to_tell": 1}, "mean_difference": -0.25, "mean_absolute_difference_as_percent_of_the_mean_size": 25.4, "mean_absolute_difference_in_changes_between_members_as_percent_of_their_mean_size": 46.2}, "LDA against r²SCAN+rVV10": {"on_each_member's_sign": {"agree": 3, "disagree": 0}, "on_each_pair's_order": {"agree": 1, "disagree": 0, "too_close_to_tell": 2}, "mean_difference": -0.293, "mean_absolute_difference_as_percent_of_the_mean_size": 29.8, "mean_absolute_difference_in_changes_between_members_as_percent_of_their_mean_size": 46.2}, "RPBE against r²SCAN+rVV10": {"on_each_member's_sign": {"agree": 3, "disagree": 0}, "on_each_pair's_order": {"agree": 1, "disagree": 0, "too_close_to_tell": 2}, "mean_absolute_difference_as_percent_of_the_mean_size": 16.3, "mean_absolute_difference_in_changes_between_members_as_percent_of_their_mean_size": 53.8}, "TASK against r²SCAN+rVV10": {"on_each_member's_sign": {"agree": 3, "disagree": 0}, "on_each_pair's_order": {"agree": 2, "disagree": 0, "too_close_to_tell": 1}, "mean_difference": 0.343, "mean_absolute_difference_as_percent_of_the_mean_size": 34.9, "mean_absolute_difference_in_changes_between_members_as_percent_of_their_mean_size": 69.2}}}, {"quantity": "the electron barrier at the top electrode, with the polarisation pointing away from it, with HSE06's band edges, in eV", "methods_and_checks": ["Each is a shorted, periodic stack at 0 K, relaxed in r²SCAN+rVV10 in VASP from one domain, with interfaces that the learned potential PET-MAD proposed. The other methods are single points on that structure. The electrodes are strained onto the film, by amounts and in cells that can differ between members. An alloy is one ordered arrangement. A stack with an electrode of pure Fe, Co or Ni has collinear spin, and any other has no spin, even if it's magnetic. A barrier is the distance from the Fermi level to the film's band edge, extrapolated to its outermost cations along the straight line of the electrostatic potential at its middle's atoms, whose slope is the field. In a polar (001) fluorite that line is fitted with a tail from each face, which falls to 31% a plane, so its field is the one that the middle would have without the faces' distortions. The values with HSE06's edges are r²SCAN+rVV10's, moved by HSE06's shift of the edge in the film's bulk, so for one bulk their changes are r²SCAN+rVV10's own. These ideal interfaces miss our marks against measured ones, which are rough, oxidised and full of defects. Our 52 barriers with HSE06's edges are a mean of 0.6 eV (28%) off, counting three that we couldn't calculate as wholly wrong, and their changes between electrodes 0.47 eV (94%), with 71% of signs right. In GaN the Fermi level always came out too near the valence band, by up to 1.2 eV. In our own tests, HSE06 in the whole stack differed from its edges alone by a mean of 0.15 eV, and by up to 0.7 (25%). An electrode twice as thick moved two stacks' barriers by up to 0.07 eV (3%), and Quantum ESPRESSO matched VASP's PBEsol barriers to a mean of 0.01 eV (under 1%). Faces of nearly the same energy can have very different barriers, and the search can miss a lower one. Between HfO₂, Hf₀.₅Zr₀.₅O₂ and ZrO₂ on one electrode, beyond the usual shift between those films, 30% of the barriers differed by over 0.25 eV (14% of their mean), and the worst by 2.5 eV, which can reverse the change on switching. So such a difference may come from the face that was found, and not from the film or electrode."], "members": [{"member": "Mo(110)", "note": "Its cell has 83 Å², with an electrode strained by up to 4%.", "HSE06's edges on r²SCAN+rVV10's line-up": 1.28}, {"member": "Pt(111)", "note": "Its cell has 28 Å², with an electrode strained by up to 2%. The film is reconstructed at the face that the polarisation points away from, which can move a barrier by several tenths of an eV.", "HSE06's edges on r²SCAN+rVV10's line-up": 2.87}, {"member": "Ti-ended TiN(111)", "note": "Its cell has 28 Å², with an electrode strained by up to 6%. The film is reconstructed at the face that the polarisation points towards, which can move a barrier by several tenths of an eV.", "HSE06's edges on r²SCAN+rVV10's line-up": 1.12}]}, {"quantity": "the electron barrier at the top electrode, with the polarisation pointing away from it, in eV", "methods_and_checks": ["Each is a shorted, periodic stack at 0 K, relaxed in r²SCAN+rVV10 in VASP from one domain, with interfaces that the learned potential PET-MAD proposed. The other methods are single points on that structure. The electrodes are strained onto the film, by amounts and in cells that can differ between members. An alloy is one ordered arrangement. A stack with an electrode of pure Fe, Co or Ni has collinear spin, and any other has no spin, even if it's magnetic. A barrier is the distance from the Fermi level to the film's band edge, extrapolated to its outermost cations along the straight line of the electrostatic potential at its middle's atoms, whose slope is the field. In a polar (001) fluorite that line is fitted with a tail from each face, which falls to 31% a plane, so its field is the one that the middle would have without the faces' distortions. These ideal interfaces miss our marks against measured ones, which are rough, oxidised and full of defects. Our 52 barriers with HSE06's edges are a mean of 0.6 eV (28%) off, counting three that we couldn't calculate as wholly wrong, and their changes between electrodes 0.47 eV (94%), with 71% of signs right. In GaN the Fermi level always came out too near the valence band, by up to 1.2 eV. In our own tests, HSE06 in the whole stack differed from its edges alone by a mean of 0.15 eV, and by up to 0.7 (25%). An electrode twice as thick moved two stacks' barriers by up to 0.07 eV (3%), and Quantum ESPRESSO matched VASP's PBEsol barriers to a mean of 0.01 eV (under 1%). Faces of nearly the same energy can have very different barriers, and the search can miss a lower one. Between HfO₂, Hf₀.₅Zr₀.₅O₂ and ZrO₂ on one electrode, beyond the usual shift between those films, 30% of the barriers differed by over 0.25 eV (14% of their mean), and the worst by 2.5 eV, which can reverse the change on switching. So such a difference may come from the face that was found, and not from the film or electrode."], "members": [{"member": "Mo(110)", "note": "Its cell has 83 Å², with an electrode strained by up to 4%.", "r²SCAN+rVV10": 0.94, "PBEsol": 0.74, "LDA": 0.71, "RPBE": 0.82, "TASK": 1.23}, {"member": "Pt(111)", "note": "Its cell has 28 Å², with an electrode strained by up to 2%. The film is reconstructed at the face that the polarisation points away from, which can move a barrier by several tenths of an eV.", "r²SCAN+rVV10": 2.53, "PBEsol": 2.13, "LDA": 2.08, "RPBE": 2.25, "TASK": 3.11}, {"member": "Ti-ended TiN(111)", "note": "Its cell has 28 Å², with an electrode strained by up to 6%. The film is reconstructed at the face that the polarisation points towards, which can move a barrier by several tenths of an eV.", "r²SCAN+rVV10": 0.79, "PBEsol": 0.56, "LDA": 0.52, "RPBE": 0.65, "TASK": 1.11}], "agreement": {"margin": 0.05, "all methods": {"on_each_member's_sign": {"agree": 3, "disagree": 0}, "on_each_pair's_order": {"agree": 3, "disagree": 0}}, "PBEsol against r²SCAN+rVV10": {"on_each_member's_sign": {"agree": 3, "disagree": 0}, "on_each_pair's_order": {"agree": 3, "disagree": 0}, "mean_difference": -0.277, "mean_absolute_difference_as_percent_of_the_mean_size": 19.5, "mean_absolute_difference_in_changes_between_members_as_percent_of_their_mean_size": 11.5}, "LDA against r²SCAN+rVV10": {"on_each_member's_sign": {"agree": 3, "disagree": 0}, "on_each_pair's_order": {"agree": 3, "disagree": 0}, "mean_difference": -0.317, "mean_absolute_difference_as_percent_of_the_mean_size": 22.3, "mean_absolute_difference_in_changes_between_members_as_percent_of_their_mean_size": 12.6}, "RPBE against r²SCAN+rVV10": {"on_each_member's_sign": {"agree": 3, "disagree": 0}, "on_each_pair's_order": {"agree": 3, "disagree": 0}, "mean_absolute_difference_as_percent_of_the_mean_size": 12.7, "mean_absolute_difference_in_changes_between_members_as_percent_of_their_mean_size": 9.2}, "TASK against r²SCAN+rVV10": {"on_each_member's_sign": {"agree": 3, "disagree": 0}, "on_each_pair's_order": {"agree": 3, "disagree": 0}, "mean_difference": 0.397, "mean_absolute_difference_as_percent_of_the_mean_size": 27.9, "mean_absolute_difference_in_changes_between_members_as_percent_of_their_mean_size": 16.7}}}, {"quantity": "the upward polarisation in the film's middle, as a share of the bulk's at the same strain, after relaxing from the upward state", "methods_and_checks": ["Each is a shorted, periodic stack at 0 K, relaxed in r²SCAN+rVV10 in VASP from one domain, with interfaces that the learned potential PET-MAD proposed. The other methods are single points on that structure. The electrodes are strained onto the film, by amounts and in cells that can differ between members. An alloy is one ordered arrangement. A stack with an electrode of pure Fe, Co or Ni has collinear spin, and any other has no spin, even if it's magnetic. The barriers' changes on switching also miss our mark. Eight are a mean of 0.7 eV (130%) from measured ones, which is worse than guessing no change. SrRuO₃'s screening length on BaTiO₃ is 2.1 and 3.4 times two measured ones. An electrode twice as thick moved two stacks' changes by 0.05 eV (14 and 10%). Faces of nearly the same energy can have very different barriers, and the search can miss a lower one. Between HfO₂, Hf₀.₅Zr₀.₅O₂ and ZrO₂ on one electrode, beyond the usual shift between those films, 30% of the barriers differed by over 0.25 eV (14% of their mean), and the worst by 2.5 eV, which can reverse the change on switching. So such a difference may come from the face that was found, and not from the film or electrode."], "members": [{"member": "Mo(110)", "note": "Its cell has 83 Å², with an electrode strained by up to 4%.", "r²SCAN+rVV10": 0.99}, {"member": "Pt(111)", "note": "Its cell has 28 Å², with an electrode strained by up to 2%. The film is reconstructed at the face that the polarisation points away from, which can move a barrier by several tenths of an eV.", "r²SCAN+rVV10": 0.95}, {"member": "Ti-ended TiN(111)", "note": "Its cell has 28 Å², with an electrode strained by up to 6%. The film is reconstructed at the face that the polarisation points towards, which can move a barrier by several tenths of an eV.", "r²SCAN+rVV10": 1.01}]}, {"quantity": "the downward polarisation in the film's middle, as a share of the bulk's at the same strain, after relaxing from the downward state", "methods_and_checks": ["Each is a shorted, periodic stack at 0 K, relaxed in r²SCAN+rVV10 in VASP from one domain, with interfaces that the learned potential PET-MAD proposed. The other methods are single points on that structure. The electrodes are strained onto the film, by amounts and in cells that can differ between members. An alloy is one ordered arrangement. A stack with an electrode of pure Fe, Co or Ni has collinear spin, and any other has no spin, even if it's magnetic. The barriers' changes on switching also miss our mark. Eight are a mean of 0.7 eV (130%) from measured ones, which is worse than guessing no change. SrRuO₃'s screening length on BaTiO₃ is 2.1 and 3.4 times two measured ones. An electrode twice as thick moved two stacks' changes by 0.05 eV (14 and 10%). Faces of nearly the same energy can have very different barriers, and the search can miss a lower one. Between HfO₂, Hf₀.₅Zr₀.₅O₂ and ZrO₂ on one electrode, beyond the usual shift between those films, 30% of the barriers differed by over 0.25 eV (14% of their mean), and the worst by 2.5 eV, which can reverse the change on switching. So such a difference may come from the face that was found, and not from the film or electrode."], "members": [{"member": "Mo(110)", "note": "Its cell has 83 Å², with an electrode strained by up to 4%.", "r²SCAN+rVV10": 1.03}, {"member": "Pt(111)", "note": "Its cell has 28 Å², with an electrode strained by up to 2%. The film is reconstructed at the face that the polarisation points away from, which can move a barrier by several tenths of an eV.", "r²SCAN+rVV10": 0.96}, {"member": "Ti-ended TiN(111)", "note": "Its cell has 28 Å², with an electrode strained by up to 6%. The film is reconstructed at the face that the polarisation points towards, which can move a barrier by several tenths of an eV.", "r²SCAN+rVV10": 1.06}]}, {"quantity": "the top electrode's electron barrier with the polarisation pointing away from it, less that with it pointing towards it, in eV", "methods_and_checks": ["Each is a shorted, periodic stack at 0 K, relaxed in r²SCAN+rVV10 in VASP from one domain, with interfaces that the learned potential PET-MAD proposed. The other methods are single points on that structure. The electrodes are strained onto the film, by amounts and in cells that can differ between members. An alloy is one ordered arrangement. A stack with an electrode of pure Fe, Co or Ni has collinear spin, and any other has no spin, even if it's magnetic. A barrier is the distance from the Fermi level to the film's band edge, extrapolated to its outermost cations along the straight line of the electrostatic potential at its middle's atoms, whose slope is the field. In a polar (001) fluorite that line is fitted with a tail from each face, which falls to 31% a plane, so its field is the one that the middle would have without the faces' distortions. A cubic electrode on a perovskite starts from one registry in both polarities, and otherwise each polarity has its own lowest interfaces. A change in their bonding can outweigh the imperfect screening, and reverse the sign. The barriers' changes on switching also miss our mark. Eight are a mean of 0.7 eV (130%) from measured ones, which is worse than guessing no change. SrRuO₃'s screening length on BaTiO₃ is 2.1 and 3.4 times two measured ones. An electrode twice as thick moved two stacks' changes by 0.05 eV (14 and 10%). Faces of nearly the same energy can have very different barriers, and the search can miss a lower one. Between HfO₂, Hf₀.₅Zr₀.₅O₂ and ZrO₂ on one electrode, beyond the usual shift between those films, 30% of the barriers differed by over 0.25 eV (14% of their mean), and the worst by 2.5 eV, which can reverse the change on switching. So such a difference may come from the face that was found, and not from the film or electrode."], "members": [{"member": "Mo(110)", "note": "Its cell has 83 Å², with an electrode strained by up to 4%."}, {"member": "Pt(111)", "note": "Its cell has 28 Å², with an electrode strained by up to 2%. The film is reconstructed at the face that the polarisation points away from, which can move a barrier by several tenths of an eV.", "r²SCAN+rVV10": 1.52, "PBEsol": 1.38, "LDA": 1.37, "RPBE": 1.42, "TASK": 1.73}, {"member": "Ti-ended TiN(111)", "note": "Its cell has 28 Å², with an electrode strained by up to 6%. The film is reconstructed at the face that the polarisation points towards, which can move a barrier by several tenths of an eV."}]}, {"quantity": "the top electrode's effective screening length, in Å", "methods_and_checks": ["Each is a shorted, periodic stack at 0 K, relaxed in r²SCAN+rVV10 in VASP from one domain, with interfaces that the learned potential PET-MAD proposed. The other methods are single points on that structure. The electrodes are strained onto the film, by amounts and in cells that can differ between members. An alloy is one ordered arrangement. A stack with an electrode of pure Fe, Co or Ni has collinear spin, and any other has no spin, even if it's magnetic. A barrier is the distance from the Fermi level to the film's band edge, extrapolated to its outermost cations along the straight line of the electrostatic potential at its middle's atoms, whose slope is the field. In a polar (001) fluorite that line is fitted with a tail from each face, which falls to 31% a plane, so its field is the one that the middle would have without the faces' distortions. The effective screening length is ε₀ times the barrier's change on switching, over the displacement field's. A cubic electrode on a perovskite starts from one registry in both polarities, and otherwise each polarity has its own lowest interfaces. A change in their bonding can outweigh the imperfect screening, and reverse the sign. The barriers' changes on switching also miss our mark. Eight are a mean of 0.7 eV (130%) from measured ones, which is worse than guessing no change. SrRuO₃'s screening length on BaTiO₃ is 2.1 and 3.4 times two measured ones. An electrode twice as thick moved two stacks' changes by 0.05 eV (14 and 10%). Faces of nearly the same energy can have very different barriers, and the search can miss a lower one. Between HfO₂, Hf₀.₅Zr₀.₅O₂ and ZrO₂ on one electrode, beyond the usual shift between those films, 30% of the barriers differed by over 0.25 eV (14% of their mean), and the worst by 2.5 eV, which can reverse the change on switching. So such a difference may come from the face that was found, and not from the film or electrode."], "members": [{"member": "Mo(110)", "note": "Its cell has 83 Å², with an electrode strained by up to 4%."}, {"member": "Pt(111)", "note": "Its cell has 28 Å², with an electrode strained by up to 2%. The film is reconstructed at the face that the polarisation points away from, which can move a barrier by several tenths of an eV.", "r²SCAN+rVV10": 0.068}, {"member": "Ti-ended TiN(111)", "note": "Its cell has 28 Å², with an electrode strained by up to 6%. The film is reconstructed at the face that the polarisation points towards, which can move a barrier by several tenths of an eV."}]}, {"quantity": "the built-in voltage, as the top's electron barrier less the bottom's at no displacement field, in V", "methods_and_checks": ["Each is a shorted, periodic stack at 0 K, relaxed in r²SCAN+rVV10 in VASP from one domain, with interfaces that the learned potential PET-MAD proposed. The other methods are single points on that structure. The electrodes are strained onto the film, by amounts and in cells that can differ between members. An alloy is one ordered arrangement. A stack with an electrode of pure Fe, Co or Ni has collinear spin, and any other has no spin, even if it's magnetic. A barrier is the distance from the Fermi level to the film's band edge, extrapolated to its outermost cations along the straight line of the electrostatic potential at its middle's atoms, whose slope is the field. In a polar (001) fluorite that line is fitted with a tail from each face, which falls to 31% a plane, so its field is the one that the middle would have without the faces' distortions. The four built-in voltages that we checked against measurements were a mean of 1.3 V (about 190%) off, and two had the wrong sign. Faces of nearly the same energy can have very different barriers, and the search can miss a lower one. Between HfO₂, Hf₀.₅Zr₀.₅O₂ and ZrO₂ on one electrode, beyond the usual shift between those films, 30% of the barriers differed by over 0.25 eV (14% of their mean), and the worst by 2.5 eV, which can reverse the change on switching. So such a difference may come from the face that was found, and not from the film or electrode."], "members": [{"member": "Mo(110)", "note": "Its cell has 83 Å², with an electrode strained by up to 4%."}, {"member": "Pt(111)", "note": "Its cell has 28 Å², with an electrode strained by up to 2%. The film is reconstructed at the face that the polarisation points away from, which can move a barrier by several tenths of an eV.", "r²SCAN+rVV10": 0.0}, {"member": "Ti-ended TiN(111)", "note": "Its cell has 28 Å², with an electrode strained by up to 6%. The film is reconstructed at the face that the polarisation points towards, which can move a barrier by several tenths of an eV."}]}, {"quantity": "the energy polarised upwards less downwards, in J/m²", "methods_and_checks": ["Each is a shorted, periodic stack at 0 K, relaxed in r²SCAN+rVV10 in VASP from one domain, with interfaces that the learned potential PET-MAD proposed. The other methods are single points on that structure. The electrodes are strained onto the film, by amounts and in cells that can differ between members. An alloy is one ordered arrangement. A stack with an electrode of pure Fe, Co or Ni has collinear spin, and any other has no spin, even if it's magnetic. These energies have no measured values to be checked against. Faces of nearly the same energy can have very different barriers, and the search can miss a lower one. Between HfO₂, Hf₀.₅Zr₀.₅O₂ and ZrO₂ on one electrode, beyond the usual shift between those films, 30% of the barriers differed by over 0.25 eV (14% of their mean), and the worst by 2.5 eV, which can reverse the change on switching. So such a difference may come from the face that was found, and not from the film or electrode."], "members": [{"member": "Mo(110)", "note": "Its cell has 83 Å², with an electrode strained by up to 4%.", "r²SCAN+rVV10": -1.28, "PBEsol": -1.04, "LDA": -1.02, "RPBE": -1.19}, {"member": "Pt(111)", "note": "Its cell has 28 Å², with an electrode strained by up to 2%. The film is reconstructed at the face that the polarisation points away from, which can move a barrier by several tenths of an eV.", "r²SCAN+rVV10": -0.83, "PBEsol": -0.88, "LDA": -1.07}, {"member": "Ti-ended TiN(111)", "note": "Its cell has 28 Å², with an electrode strained by up to 6%. The film is reconstructed at the face that the polarisation points towards, which can move a barrier by several tenths of an eV.", "r²SCAN+rVV10": -0.82, "PBEsol": -0.75, "LDA": -0.81, "RPBE": -0.63}]}]}